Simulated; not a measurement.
{"formula": "Cs3U2NpS9", "space_group": "P-3m1", "property": "effective masses", "method": {"name": "r²SCAN+rVV10 without spin–orbit coupling or phonons, as the bare bands' conductivity masses, averaged over each edge's carriers at 300 K", "program": "The DFT code and BoltzTraP2 26.3.1", "known_error": "We have no test on magnets or on bands as narrow as its electrons', whose masses depend strongly on the functional, and whose real carriers often hop as small polarons."}, "notes": ["A carrier's mass is the harmonic mean over directions.", "The distance to the next band is the least at one k-point, among the states within 0.1 eV of the edge.", "A density-of-states mass is that of one band with both spins which would hold as many carriers.", "The moments are held in their order, which a real crystal may have lost at 300 K. Another order, even of nearly the same energy, can halve or double a heavy mass.", "Values are capped at 50 mₑ. A heavier mass is only rough, and the interpolation's noise can make it far too light.", "In reality an actinide's 5f bands are much changed by spin–orbit coupling and by correlation, which are left out, so the figures for any edge that is made of them are only a rough guide.", "The remaining notes are on the crystal's structure and ground state.", "A partly filled 5f shell has several states in r²SCAN, and a calculation can end in one that is up to 0.1 eV per atom above the lowest, with another gap and another ranking of the magnetic orders.", "The ground state's moments on uranium and neptunium are the spins alone, without the orbital moments that spin–orbit coupling brings. The real moments on uranium and neptunium, and their order, may be quite different, or they may vanish.", "r²SCAN puts the filled 5f levels of uranium and neptunium too high and the empty ones too low, so the real gap may be much wider than r²SCAN's.", "The ground state's two gaps alone don't show whether spin–orbit coupling has inverted the bands.", "With spin–orbit coupling a gap in r²SCAN+rVV10 is usually too narrow, unless the bands are inverted, so it needn't be nearer the real one than the gap without.", "r²SCAN+rVV10 can choose the wrong magnetic order, or give one to a crystal that really has none."], "caution": "Some of these results are doubtful; see the notes after them.", "values": {"electron_mass_mₑ": "over 50", "electron_masses_by_direction_mₑ": {"in the ab plane": "over 50", "along c": "over 50"}, "electron_density_of_states_mass_mₑ": 20, "effective_density_of_conduction_states_at_300_K_per_cm3": 2.3e+21, "distance_to_the_next_conduction_band_of_its_spin_eV": 0.0, "distance_to_the_conduction_bottom_of_the_other_spin_eV": 0.02, "hole_mass_mₑ": 1.2, "hole_masses_by_direction_mₑ": {"in the ab plane": 0.94, "along c": 3.4}, "hole_density_of_states_mass_mₑ": 0.72, "effective_density_of_valence_states_at_300_K_per_cm3": 1.5e+19, "distance_to_the_next_valence_band_of_its_spin_eV": 0.05, "distance_to_the_valence_top_of_the_other_spin_eV": 0.06}, "structure": {"cell": {"a": 7.385, "c": 9.049}, "sites": [["Cs", "1a", 0, 0, 0], ["Cs", "2d", "1/3", "2/3", 0.3349], ["U", "2d", "1/3", "2/3", 0.8325], ["Np", "1b", 0, 0, 0.5], ["S", "3e", 0.5, 0, 0], ["S", "6i", 0.1697, 0.8303, 0.6717]], "relaxed_in": "r²SCAN+rVV10", "starting_structure": "a calculated one from the Alexandria database"}, "ground_state": {"method": "r²SCAN+rVV10", "program": "dft", "energy_above_hull_meV_per_atom": 0, "magnetic_order": "ferrimagnetic"}, "notes_on_the_results": {"notes": ["Spin–orbit coupling, which is left out, takes much of r²SCAN+rVV10's gap, so the real masses may be far from these, and even several times lighter.", "Electrons: 67 mₑ in the ab plane and 1200 along c, with a harmonic mean of 98. Their density-of-states mass, that of one band with both spins which would hold as many carriers as all their valleys do, is 20.4 mₑ. Two bands of one spin meet at the edge, to within 5 meV. The other spin's edge lies about 0.02 eV higher.", "The gap of these bands, 0.49 eV, is well under HSE06's, 1.15, so their edges may be other states than the real ones, or have other shapes.", "The magnetic cell is twice as large as the crystal's primitive cell. That folds the bands, so the next band can be the same one, brought from another wavevector.", "The interpolation failed our checks on a uniform k-mesh of 72 points, so these masses are from one of 192, with any finer points near the band edges.", "The remaining notes are on the crystal's structure and ground state.", "A distortion to a lower symmetry shifts atoms by up to 0.07 Å, which is averaged out in the structure that is given."]}, "run_times": {"this_property": ["r²SCAN+rVV10 single point with band energies, 18 runs (30 atoms, 24 k-points, spin-polarised): from 2.1 min (bands at 84 k-points) to 24 min (bands at 160 k-points) on 16 vCPUs, summing to 2.8 h.", "BoltzTraP2, band interpolation and Boltzmann transport (30 atoms, 38 bands, 425 irreducible k-points): 10 s on 4 vCPUs (Intel Xeon).", "BoltzTraP2, band interpolation and Boltzmann transport (30 atoms, 38 bands, 1,262 irreducible k-points): 95 s on 32 vCPUs (AMD EPYC).", "Together these used 46 vCPU-hours."]}}